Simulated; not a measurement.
{"material": "amorphous Ge₀.₉Ti₀.₁O₂ on monolayer WS₂", "family": "amorphous insulators on monolayer channels", "design": {"channel": "WS2", "host": "Ge", "guest": "Ti", "share": 0.1, "nitrogen": 0}, "what": "one periodic stack of amorphous Ge₀.₉Ti₀.₁O₂ and monolayer WS₂, with two interfaces", "formula": "Ti4W12Ge37H8O86S24", "method": "A stack is periodic, with one perfect trigonal prismatic sheet of 12 formula units between the two faces of a film of the insulator. The film was melted and quenched alone by the learned potential PET-MAD, with every mass set to 25 u, and four hydrogens on each face, which extra anions balance (two H₂O in an oxide). Restraints kept it within 21 Å, the anions apart, and each hydrogen on an anion near its face. That potential, with D3's dispersion, laid the sheet on the film and set the stack's height. Then r²SCAN+rVV10 relaxed its atoms for up to about eight steps at Γ, and r²SCAN at one other k-point lined up the sheet and the film's middle by the potentials at their atoms. The insulator's edges are medians over 6 cells of the glass alone, which PET-MAD quenched and r²SCAN relaxed. They are from PBE0 with 1/ε∞ of exact exchange, in one snapshot of PET-MAD's zero-point and 300 K vibrations. The sheet is cut from the 2H crystal, as r²SCAN+rVV10 relaxes that. Its edges are the free sheet's in HSE06, each moved as spin–orbit coupling moves r²SCAN's. The code is our DFT code, but for the crystal, the spin–orbit shifts and the glass's ε∞, which are VASP's.", "check_against_measurements": {"summary": "This method failed its check, against 20 barriers for holes by photoemission on MoS₂ and WS₂ of one or more layers. A change of insulator was 1.31 eV off (root mean square), where 0.5 was allowed and predicting no change gives 1.28. The values were 1.0 eV off, and the worst, one each of TiO₂ and ZnO, 2.5 eV. Three changes of channel on silica were 0.95 eV off, against 0.57. Six conduction edges by internal photoemission were from 0.4 eV too low to 1.4 eV too high. These figures are from before hydrogen was tethered to the anions in the melt. The channel's gap, which the barrier for electrons subtracts, is unchecked, as are the density, the permittivity and the bonds.", "properties": {}}, "caveats": ["The barriers rest on the dipoles of the film's faces, which the potential and the assumed amount of hydrogen set, and the standard errors leave that out. The potential feels no long-range field, and nothing keeps a film unpolarised. So a stack's barriers are for the film's middle, between faces whose own can differ by 2 eV. An insulator that is grown on a sheet may meet it quite differently, and its screening of the sheet's gap isn't included.", "A stack has a gap if r²SCAN gives it over 0.3 eV at its one k-point. The others are averaged in, and the mean is unsound if they are the majority.", "By our own rule, a cell is partly crystallised if its cations' strongest Bragg peak is over half a perfect crystal's. Glassy ones have 0.15 to 0.4 of it, and some lie between.", "The hybrid's gaps of these glasses can miss those of real films by about 2 eV either way. Silica's is 9.9 eV against a measured 8.9 (Afanas'ev and Stesmans, 2000).", "The quick quench leaves defects in some films, such as molecules of water, or silicon with under four anions."], "this_stack": {"electron_barrier_ev": 1.058, "hole_barrier_ev": 3.597, "r2scan_gap_at_one_k_point_ev": 1.835}, "mean_of_all_stacks": {"electron_barrier_ev": 0.272, "hole_barrier_ev": 4.384, "percent_with_a_gap": 100.0}, "partly_crystallised": false, "strongest_bragg_peak_of_the_cations": 0.194, "closest_pair_across_without_hydrogen": {"atoms": "S–O", "angstrom": 2.81}, "hydrogens_on_no_anion": 0, "oxygens_with_two_or_more_hydrogens": 1, "quench_ps": 15.0, "structure_from_learned_potential": {"lattice_angstrom": [[10.97, 0.0, 0.0], [-5.485, 9.5, 0.0], [0.0, 0.0, 27.262]], "sites_fractional": [["W", 0.1899, 0.6746, 0.0537], ["S", 0.8564, 0.3405, 0.9979], ["S", 0.8563, 0.342, 0.1117], ["W", 0.3568, 0.0083, 0.0542], ["S", 0.0222, 0.6739, 0.9965], ["S", 0.0246, 0.6767, 0.1104], ["W", 0.1897, 0.1745, 0.0538], ["S", 0.855, 0.8403, 0.9973], ["S", 0.8578, 0.8421, 0.1114], ["W", 0.3562, 0.5081, 0.0541], ["S", 0.0227, 0.1747, 0.9971], ["S", 0.0233, 0.1744, 0.1114], ["W", 0.5231, 0.8413, 0.0542], ["S", 0.1893, 0.5071, 0.9967], ["S", 0.1898, 0.509, 0.1114], ["W", 0.5233, 0.3417, 0.0543], ["S", 0.1907, 0.0083, 0.9969], ["S", 0.1894, 0.0082, 0.1111], ["W", 0.689, 0.6742, 0.0548], ["S", 0.3566, 0.3413, 0.9967], ["S", 0.356, 0.3412, 0.1111], ["W", 0.8559, 0.0079, 0.0541], ["S", 0.5235, 0.6747, 0.997], ["S", 0.5223, 0.6748, 0.1118], ["W", 0.6888, 0.1737, 0.0545], ["S", 0.3566, 0.8417, 0.9966], ["S", 0.3557, 0.8411, 0.1113], ["W", 0.8563, 0.5084, 0.0544], ["S", 0.5235, 0.1753, 0.9969], ["S", 0.5227, 0.1753, 0.1116], ["W", 0.0236, 0.8418, 0.0536], ["S", 0.6898, 0.5085, 0.9973], ["S", 0.69, 0.508, 0.1119], ["W", 0.0236, 0.3414, 0.0545], ["S", 0.6899, 0.008, 0.9968], ["S", 0.6898, 0.0079, 0.1117], ["Ge", 0.1359, 0.0126, 0.2855], ["O", 0.9744, 0.2054, 0.8623], ["O", 0.595, 0.6228, 0.5301], ["Ge", 0.0526, 0.6843, 0.5307], ["O", 0.982, 0.4519, 0.3479], ["O", 0.9052, 0.2029, 0.3898], ["O", 0.425, 0.941, 0.6216], ["O", 0.6696, 0.8753, 0.2889], ["Ge", 0.3806, 0.2255, 0.8381], ["Ge", 0.304, 0.1602, 0.5284], ["O", 0.645, 0.4471, 0.4349], ["Ge", 0.8166, 0.1192, 0.8279], ["O", 0.1657, 0.7965, 0.484], ["O", 0.0184, 0.9965, 0.9128], ["O", 0.2202, 0.1988, 0.2816], ["Ge", 0.1185, 0.7926, 0.4231], ["O", 0.1849, 0.7841, 0.7847], ["Ge", 0.2744, 0.9671, 0.7703], ["O", 0.5399, 0.7857, 0.782], ["O", 0.5442, 0.2277, 0.6422], ["O", 0.3915, 0.6388, 0.6021], ["Ge", 0.0606, 0.1958, 0.547], ["Ge", 0.5173, 0.1095, 0.5954], ["Ge", 0.4678, 0.6754, 0.7311], ["O", 0.1659, 0.9991, 0.7314], ["O", 0.8838, 0.0747, 0.555], ["O", 0.6776, 0.1427, 0.5718], ["Ge", 0.0687, 0.1142, 0.8639], ["O", 0.136, 0.4828, 0.2519], ["Ge", 0.7163, 0.0358, 0.5355], ["Ge", 0.3181, 0.3436, 0.739], ["Ge", 0.8274, 0.1289, 0.7018], ["Ge", 0.6134, 0.4509, 0.3735], ["O", 0.9113, 0.6819, 0.7532], ["O", 0.3271, 0.0468, 0.8271], ["O", 0.9414, 0.0648, 0.6834], ["O", 0.7021, 0.9137, 0.3927], ["O", 0.5981, 0.6014, 0.3638], ["Ge", 0.1216, 0.0793, 0.4307], ["O", 0.0082, 0.7123, 0.3066], ["O", 0.9671, 0.9653, 0.3095], ["Ge", 0.0626, 0.6762, 0.7409], ["O", 0.8636, 0.2791, 0.6685], ["O", 0.4064, 0.9949, 0.7282], ["O", 0.0216, 0.7593, 0.883], ["O", 0.2509, 0.7934, 0.3865], ["O", 0.1353, 0.7725, 0.6823], ["O", 0.1142, 0.268, 0.4851], ["O", 0.899, 0.8056, 0.6592], ["O", 0.3653, 0.7299, 0.7003], ["O", 0.6075, 0.6883, 0.6973], ["O", 0.4354, 0.7163, 0.3506], ["Ge", 0.9658, 0.377, 0.4069], ["Ge", 0.7388, 0.5488, 0.7661], ["Ge", 0.5489, 0.3806, 0.6635], ["Ge", 0.9234, 0.5726, 0.3471], ["O", 0.7447, 0.4701, 0.3334], ["O", 0.4039, 0.088, 0.5469], ["O", 0.1398, 0.2355, 0.7466], ["O", 0.4359, 0.6365, 0.2446], ["O", 0.8877, 0.6256, 0.5028], ["O", 0.8475, 0.165, 0.7658], ["Ge", 0.5485, 0.7243, 0.5686], ["O", 0.273, 0.1285, 0.4652], ["O", 0.7361, 0.0899, 0.4738], ["O", 0.6622, 0.4582, 0.7125], ["O", 0.0695, 0.79, 0.5814], ["O", 0.3072, 0.4551, 0.3325], ["Ge", 0.4321, 0.5708, 0.3791], ["Ge", 0.7018, 0.3316, 0.8543], ["Ge", 0.3219, 0.8852, 0.3321], ["O", 0.5739, 0.8648, 0.5303], ["O", 0.2828, 0.7598, 0.2853], ["O", 0.5336, 0.2953, 0.8735], ["Ge", 0.9876, 0.7271, 0.638], ["Ge", 0.9893, 0.4565, 0.6677], ["Ge", 0.8301, 0.9013, 0.266], ["O", 0.4188, 0.3052, 0.7806], ["O", 0.8271, 0.4528, 0.8955], ["O", 0.6584, 0.3834, 0.5277], ["O", 0.9469, 0.0119, 0.4507], ["O", 0.1015, 0.9301, 0.4003], ["O", 0.2716, 0.0077, 0.3174], ["Ge", 0.2128, 0.5247, 0.5799], ["O", 0.3021, 0.5558, 0.5193], ["O", 0.3487, 0.51, 0.7531], ["Ti", 0.3458, 0.8679, 0.6788], ["O", 0.4538, 0.307, 0.3534], ["O", 0.3766, 0.332, 0.6805], ["O", 0.6021, 0.4972, 0.6144], ["O", 0.0296, 0.5076, 0.7307], ["O", 0.8742, 0.0214, 0.2178], ["O", 0.0764, 0.5477, 0.5487], ["O", 0.9444, 0.588, 0.2125], ["Ge", 0.7082, 0.8129, 0.7947], ["O", 0.805, 0.7378, 0.2443], ["O", 0.9009, 0.5435, 0.6442], ["O", 0.2506, 0.2387, 0.8705], ["O", 0.5087, 0.9851, 0.3371], ["O", 0.1535, 0.5347, 0.6411], ["O", 0.3825, 0.4867, 0.4344], ["Ti", 0.757, 0.8532, 0.6705], ["Ge", 0.5649, 0.4616, 0.5521], ["O", 0.3872, 0.3407, 0.5406], ["O", 0.9561, 0.6421, 0.4065], ["Ti", 0.0298, 0.0418, 0.7432], ["O", 0.6762, 0.9761, 0.6852], ["O", 0.7037, 0.173, 0.8528], ["Ge", 0.9606, 0.7287, 0.2462], ["O", 0.8486, 0.3714, 0.4515], ["O", 0.1377, 0.4867, 0.4272], ["Ge", 0.825, 0.0567, 0.4286], ["O", 0.6783, 0.6382, 0.804], ["O", 0.1644, 0.2055, 0.3841], ["O", 0.7552, 0.9396, 0.8417], ["O", 0.8288, 0.8877, 0.7472], ["O", 0.0958, 0.9047, 0.2329], ["O", 0.1385, 0.0913, 0.5557], ["O", 0.6881, 0.8174, 0.6093], ["O", 0.1273, 0.3372, 0.5859], ["Ti", 0.2952, 0.6015, 0.2851], ["Ge", 0.2307, 0.4471, 0.4708], ["Ge", 0.7716, 0.4616, 0.4777], ["O", 0.7507, 0.4187, 0.7989], ["Ge", 0.5936, 0.8876, 0.3439], ["O", 0.0356, 0.0181, 0.8104], ["Ge", 0.2881, 0.281, 0.338], ["H", 0.8856, 0.9819, 0.1876], ["H", 0.5271, 0.7198, 0.2505], ["H", 0.0873, 0.3814, 0.2515], ["H", 0.0093, 0.5581, 0.2244], ["H", 0.8419, 0.4075, 0.9235], ["H", 0.0695, 0.769, 0.8523], ["H", 0.9529, 0.6601, 0.8862], ["H", 0.012, 0.9082, 0.9015]]}, "structure_after_r2scan": {"lattice_angstrom": [[10.97, 0.0, 0.0], [-5.485, 9.5, 0.0], [0.0, 0.0, 27.262]], "sites_fractional": [["W", 0.248, 0.7116, 0.0584], ["S", 0.9153, 0.3784, 0.0017], ["S", 0.9142, 0.3783, 0.1163], ["W", 0.4143, 0.045, 0.0585], ["S", 0.0809, 0.7116, 0.001], ["S", 0.0825, 0.7126, 0.1158], ["W", 0.2477, 0.2113, 0.0586], ["S", 0.9118, 0.8756, 0.0024], ["S", 0.9148, 0.878, 0.1166], ["W", 0.4141, 0.5446, 0.059], ["S", 0.0806, 0.2115, 0.0013], ["S", 0.0815, 0.2114, 0.1164], ["W", 0.581, 0.8782, 0.0587], ["S", 0.2478, 0.5443, 0.0012], ["S", 0.2477, 0.5453, 0.1165], ["W", 0.5809, 0.3781, 0.0587], ["S", 0.2476, 0.0448, 0.0009], ["S", 0.2482, 0.0452, 0.1162], ["W", 0.7464, 0.7104, 0.0597], ["S", 0.4144, 0.3784, 0.0011], ["S", 0.4141, 0.3777, 0.1163], ["W", 0.914, 0.0448, 0.0588], ["S", 0.5811, 0.711, 0.0015], ["S", 0.5799, 0.7117, 0.1169], ["W", 0.7474, 0.2113, 0.0586], ["S", 0.4146, 0.8783, 0.0009], ["S", 0.4142, 0.8783, 0.1161], ["W", 0.9143, 0.5454, 0.0589], ["S", 0.5811, 0.2117, 0.0009], ["S", 0.5808, 0.2113, 0.1162], ["W", 0.0816, 0.8786, 0.0587], ["S", 0.7475, 0.5458, 0.0015], ["S", 0.7469, 0.5436, 0.1166], ["W", 0.0816, 0.3782, 0.059], ["S", 0.7479, 0.0447, 0.0009], ["S", 0.7469, 0.0451, 0.1161], ["Ge", 0.1245, 0.0006, 0.2852], ["O", 0.9532, 0.1999, 0.8625], ["O", 0.5793, 0.6145, 0.5296], ["Ge", 0.038, 0.6751, 0.5299], ["O", 0.9647, 0.4396, 0.3482], ["O", 0.8885, 0.1904, 0.39], ["O", 0.4067, 0.9314, 0.6208], ["O", 0.6615, 0.8718, 0.2894], ["Ge", 0.3642, 0.2213, 0.8351], ["Ge", 0.2922, 0.1516, 0.5277], ["O", 0.6334, 0.4377, 0.4332], ["Ge", 0.7992, 0.107, 0.8266], ["O", 0.151, 0.7856, 0.4828], ["O", 0.0302, 0.0105, 0.9129], ["O", 0.2088, 0.1867, 0.2806], ["Ge", 0.1043, 0.7817, 0.4218], ["O", 0.1653, 0.7749, 0.7845], ["Ge", 0.2518, 0.9582, 0.7703], ["O", 0.5253, 0.7794, 0.7802], ["O", 0.5281, 0.2193, 0.6406], ["O", 0.3729, 0.6298, 0.6011], ["Ge", 0.0453, 0.1829, 0.5464], ["Ge", 0.5031, 0.0994, 0.5949], ["Ge", 0.4515, 0.6667, 0.7301], ["O", 0.1406, 0.9864, 0.7317], ["O", 0.869, 0.0587, 0.5538], ["O", 0.6643, 0.1303, 0.5726], ["Ge", 0.0588, 0.1198, 0.8629], ["O", 0.1215, 0.469, 0.2506], ["Ge", 0.7012, 0.0228, 0.5357], ["Ge", 0.3031, 0.3358, 0.736], ["Ge", 0.8074, 0.1178, 0.7003], ["Ge", 0.6003, 0.4425, 0.3719], ["O", 0.8919, 0.6727, 0.7491], ["O", 0.3022, 0.0393, 0.8269], ["O", 0.9192, 0.0527, 0.6809], ["O", 0.6853, 0.9011, 0.394], ["O", 0.5835, 0.5921, 0.3636], ["Ge", 0.1092, 0.0703, 0.4298], ["O", 0.9988, 0.6993, 0.3047], ["O", 0.9578, 0.9515, 0.3114], ["Ge", 0.0446, 0.6675, 0.7404], ["O", 0.8429, 0.27, 0.6685], ["O", 0.384, 0.986, 0.728], ["O", 0.9505, 0.7415, 0.8765], ["O", 0.2314, 0.7755, 0.3844], ["O", 0.1185, 0.7639, 0.6816], ["O", 0.0991, 0.2542, 0.4841], ["O", 0.8799, 0.7959, 0.6558], ["O", 0.3468, 0.7197, 0.6998], ["O", 0.5888, 0.6769, 0.6952], ["O", 0.4223, 0.7057, 0.3502], ["Ge", 0.9496, 0.3647, 0.4068], ["Ge", 0.7224, 0.539, 0.7651], ["Ge", 0.5358, 0.3737, 0.6623], ["Ge", 0.9099, 0.563, 0.346], ["O", 0.7313, 0.4644, 0.3314], ["O", 0.3935, 0.0798, 0.5451], ["O", 0.1243, 0.2302, 0.741], ["O", 0.4213, 0.6113, 0.2429], ["O", 0.873, 0.6174, 0.5023], ["O", 0.8419, 0.1485, 0.7643], ["Ge", 0.5296, 0.7145, 0.5676], ["O", 0.2606, 0.1207, 0.4646], ["O", 0.7249, 0.0811, 0.4744], ["O", 0.6458, 0.4406, 0.7124], ["O", 0.0568, 0.7804, 0.5809], ["O", 0.2939, 0.4444, 0.3313], ["Ge", 0.4165, 0.5596, 0.3783], ["Ge", 0.6845, 0.3194, 0.853], ["Ge", 0.3082, 0.8704, 0.3309], ["O", 0.5555, 0.8542, 0.5286], ["O", 0.2728, 0.7462, 0.2838], ["O", 0.5177, 0.2901, 0.87], ["Ge", 0.9717, 0.7183, 0.6373], ["Ge", 0.9714, 0.4468, 0.6673], ["Ge", 0.8208, 0.894, 0.2676], ["O", 0.4016, 0.2893, 0.7756], ["O", 0.8019, 0.4233, 0.8992], ["O", 0.6435, 0.3747, 0.5264], ["O", 0.9336, 0.9988, 0.4495], ["O", 0.0934, 0.9229, 0.3993], ["O", 0.2609, 0.9949, 0.3161], ["Ge", 0.1949, 0.5132, 0.5791], ["O", 0.2854, 0.5421, 0.5188], ["O", 0.3365, 0.5014, 0.7531], ["Ti", 0.3291, 0.8598, 0.6787], ["O", 0.4402, 0.2977, 0.3529], ["O", 0.3637, 0.3299, 0.6772], ["O", 0.5936, 0.4914, 0.6134], ["O", 0.0139, 0.4996, 0.7299], ["O", 0.8744, 0.0211, 0.2216], ["O", 0.0606, 0.5369, 0.5469], ["O", 0.9267, 0.578, 0.2106], ["Ge", 0.692, 0.8029, 0.7936], ["O", 0.7924, 0.7299, 0.2453], ["O", 0.8846, 0.5345, 0.6429], ["O", 0.2394, 0.2505, 0.864], ["O", 0.494, 0.9718, 0.3373], ["O", 0.1345, 0.5219, 0.6401], ["O", 0.3666, 0.474, 0.4335], ["Ti", 0.739, 0.8435, 0.6694], ["Ge", 0.5518, 0.454, 0.5514], ["O", 0.3739, 0.3315, 0.5407], ["O", 0.9398, 0.6338, 0.4054], ["Ti", 0.0094, 0.0369, 0.7424], ["O", 0.6545, 0.9648, 0.685], ["O", 0.6788, 0.1576, 0.8461], ["Ge", 0.9472, 0.7191, 0.245], ["O", 0.8362, 0.362, 0.4524], ["O", 0.1219, 0.4736, 0.4268], ["Ge", 0.8109, 0.0446, 0.429], ["O", 0.6565, 0.626, 0.8013], ["O", 0.1515, 0.1967, 0.3834], ["O", 0.7383, 0.9281, 0.841], ["O", 0.8114, 0.8758, 0.7456], ["O", 0.0838, 0.8947, 0.2322], ["O", 0.1266, 0.0816, 0.5551], ["O", 0.6686, 0.813, 0.6078], ["O", 0.1079, 0.3253, 0.5846], ["Ti", 0.2831, 0.5878, 0.2822], ["Ge", 0.2153, 0.4337, 0.47], ["Ge", 0.7583, 0.4534, 0.4766], ["O", 0.7456, 0.419, 0.7999], ["Ge", 0.5809, 0.8764, 0.3439], ["O", 0.0169, 0.0207, 0.8096], ["Ge", 0.2744, 0.2705, 0.3369], ["H", 0.8984, 0.9901, 0.1917], ["H", 0.5058, 0.6954, 0.2326], ["H", 0.1014, 0.3848, 0.2328], ["H", 0.9919, 0.5474, 0.2214], ["H", 0.8505, 0.3798, 0.9142], ["H", 0.0243, 0.7515, 0.8548], ["H", 0.9081, 0.6467, 0.8893], ["H", 0.9932, 0.9132, 0.9017]]}, "definitions": "The barrier for holes is the channel's valence edge less the insulator's, and that for electrons is the insulator's conduction edge less the channel's. By our own rule, the glass's valence edge passes over one filled level for every 20 anions, which in oxides usually puts it 0.2 to 0.7 eV under the highest, and with nitrogen can put it further. Its conduction edge passes over up to as many empty levels that are spread over fewer than ten atoms.", "run_times": ["r²SCAN and HSE06 on the channel in our DFT code, 2 runs (3 to 12 atoms): 22 to 28 s each on 16 vCPUs (AMD EPYC, Intel Xeon).", "melt, quench and vibrations of the glass with PET-MAD, 6 runs (114 atoms): 1,868 to 2,656 s each on 4 vCPUs (AMD EPYC).", "r²SCAN relaxation of the glass in our DFT code, 6 runs (114 atoms): 169 to 753 s each on 16 vCPUs (AMD EPYC).", "levels of the glass in our DFT code, once with HSE06 and twice with dielectric-dependent PBE0, 6 runs (114 atoms): 479 to 889 s each on 16 vCPUs (AMD EPYC, Intel Xeon).", "melt and quench of the film with PET-MAD, 16 runs (135 atoms): 2,053 to 2,672 s each on 4 vCPUs (AMD EPYC).", "relaxation of the sheet on the film with PET-MAD and D3, 16 runs (171 atoms): 471 to 652 s each on 4 vCPUs (AMD EPYC).", "r²SCAN+rVV10 relaxation of the stack in our DFT code, 16 runs (171 atoms): 88 to 171 s each on 16 vCPUs (AMD EPYC, Intel Xeon)."]}